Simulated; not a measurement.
{"material": "amorphous Sc₂O₃ on SiGe", "family": "amorphous insulators on silicon, germanium and other cubic channels", "design": {"channel": "SiGe", "host": "Sc", "guest": null, "share": 0.5, "nitrogen": 0}, "what": "one periodic stack of amorphous Sc₂O₃ and SiGe(001), with two interfaces", "formula": "Sc50Ge44O91Si44", "method": "A stack is periodic, with two abrupt interfaces on SiGe(001), and has no native oxide, interlayer, hydrogen or fixed charge. The insulator has just enough extra anions to take the electrons of the faces' cut bonds. The channel is an unstrained, ordered cell of eight atoms, and not a random alloy. The insulator was melted and quenched between the faces by the learned potential PET-MAD, with every mass set to 25 u, under restraints that keep the channel whole, its back bonds free of anions, the anions apart and the film unpolarised. Then r²SCAN relaxed it for up to about eight steps at one k-point, with the channel's inner planes held, and lined up the two sides by the potentials at their atoms. The insulator's edges are medians over 6 cells of the glass alone, which PET-MAD quenched and r²SCAN relaxed. They are from PBE0 with 1/ε∞ of exact exchange, in one snapshot of PET-MAD's zero-point and 300 K vibrations. The channel's edges are HSE06's at r²SCAN's lattice, with the valence edge raised as spin–orbit coupling raises r²SCAN's. The code is our DFT code, but for the channel's lattice and spin–orbit shift and the glass's ε∞, which are VASP's.", "check_against_measurements": {"summary": "This method failed its check, against internal photoemission from one group on 12 channels and photoemission from seven groups on silicon. Between channels, a change in the insulator's conduction edge over the channel's valence edge was 0.68 eV off (root mean square), where 0.5 was allowed and predicting no change gives 0.70. A change of insulator was 0.69 eV off for electrons, against 0.64, and 0.87 for holes, against 0.92. Without silica, both were about twice as far off as predicting no change. Against internal photoemission, the conduction edges of insulators other than silica lay 0.5 eV too low on silicon, on average, and 0.5 eV too high on germanium. Barriers for holes were 0.7 eV too high on average, and Al₂O₃'s and HfO₂'s on silicon 0.9 to 2.3 eV too high. Nine of the alloy channels weren't compared, SiGe among them. The channel's gap, which the barrier for electrons subtracts, is unchecked, as are the density, the permittivity and the bonds.", "properties": {}}, "caveats": ["The potential feels no long-range field, and it sets where the ions near the interface end up, and so the interface's dipole. Melting eight pairs again in r²SCAN moved their mean barriers by up to 0.7 eV, and the standard errors leave that out.", "A stack has a gap if r²SCAN gives it over 0.3 eV at its one k-point. The others are averaged in, and the mean is unsound if they are the majority.", "By our own rule, a cell is partly crystallised if its cations' strongest Bragg peak is over half a perfect crystal's. Glassy ones have 0.15 to 0.4 of it, and some lie between.", "The hybrid's gaps of these glasses can miss those of real films by about 2 eV either way. Silica's is 9.9 eV against a measured 8.9 (Afanas'ev and Stesmans, 2000)."], "this_stack": {"electron_barrier_ev": 2.351, "hole_barrier_ev": 2.545, "r2scan_gap_at_one_k_point_ev": 1.177}, "mean_of_all_stacks": {"electron_barrier_ev": 1.944, "hole_barrier_ev": 2.953, "percent_with_a_gap": 90.0}, "partly_crystallised": false, "strongest_bragg_peak_of_the_cations": 0.38, "mean_atom_of_the_channel_faces": {"bonds_to_insulator_anions": 2.0, "bonds_to_insulator_cations": 0.0, "bonds_along_the_face": 0.0, "share_with_under_four_bonds": 0.0}, "largest_force_left_ev_angstrom": 0.315, "quench_ps": 13.8, "structure_from_learned_potential": {"lattice_angstrom": [[11.106, 0.0, 0.0], [0.0, 11.106, 0.0], [0.0, 0.0, 31.836]], "sites_fractional": [["Si", 0.0116, 0.0213, 0.4368], ["Ge", 0.2292, 0.2308, 0.4431], ["Si", 0.0057, 0.501, 0.4348], ["Ge", 0.2815, 0.7762, 0.4462], ["Si", 0.4946, 0.9809, 0.4346], ["Ge", 0.7951, 0.3016, 0.434], ["Si", 0.5158, 0.5063, 0.4371], ["Ge", 0.7299, 0.7258, 0.4375], ["Si", 0.1259, 0.3732, 0.394], ["Ge", 0.3787, 0.124, 0.3961], ["Si", 0.1278, 0.8788, 0.3983], ["Ge", 0.3826, 0.6289, 0.3965], ["Si", 0.6288, 0.3838, 0.3921], ["Ge", 0.8884, 0.1367, 0.3909], ["Si", 0.6202, 0.8676, 0.3912], ["Ge", 0.8833, 0.6261, 0.3925], ["Si", 0.0098, 0.2556, 0.3473], ["Ge", 0.2477, 0.0022, 0.351], ["Si", 0.0082, 0.7554, 0.3512], ["Ge", 0.2505, 0.5034, 0.3517], ["Si", 0.5048, 0.2499, 0.3513], ["Ge", 0.7491, 0.0032, 0.3506], ["Si", 0.5011, 0.7465, 0.3483], ["Ge", 0.7513, 0.5057, 0.348], ["Si", 0.1223, 0.125, 0.3052], ["Ge", 0.3778, 0.375, 0.3052], ["Si", 0.1223, 0.625, 0.3052], ["Ge", 0.3778, 0.875, 0.3052], ["Si", 0.6223, 0.125, 0.3052], ["Ge", 0.8778, 0.375, 0.3052], ["Si", 0.6223, 0.625, 0.3052], ["Ge", 0.8778, 0.875, 0.3052], ["Si", 0.0027, 0.0, 0.2616], ["Ge", 0.2472, 0.25, 0.2616], ["Si", 0.0027, 0.5, 0.2616], ["Ge", 0.2472, 0.75, 0.2616], ["Si", 0.5027, 0.0, 0.2616], ["Ge", 0.7472, 0.25, 0.2616], ["Si", 0.5027, 0.5, 0.2616], ["Ge", 0.7472, 0.75, 0.2616], ["Si", 0.1223, 0.375, 0.218], ["Ge", 0.3778, 0.125, 0.218], ["Si", 0.1223, 0.875, 0.218], ["Ge", 0.3778, 0.625, 0.218], ["Si", 0.6223, 0.375, 0.218], ["Ge", 0.8778, 0.125, 0.218], ["Si", 0.6223, 0.875, 0.218], ["Ge", 0.8778, 0.625, 0.218], ["Si", 0.0027, 0.25, 0.1744], ["Ge", 0.2472, 0.0, 0.1744], ["Si", 0.0027, 0.75, 0.1744], ["Ge", 0.2472, 0.5, 0.1744], ["Si", 0.5027, 0.25, 0.1744], ["Ge", 0.7472, 0.0, 0.1744], ["Si", 0.5027, 0.75, 0.1744], ["Ge", 0.7472, 0.5, 0.1744], ["Si", 0.1223, 0.125, 0.1308], ["Ge", 0.3778, 0.375, 0.1308], ["Si", 0.1223, 0.625, 0.1308], ["Ge", 0.3778, 0.875, 0.1308], ["Si", 0.6223, 0.125, 0.1308], ["Ge", 0.8778, 0.375, 0.1308], ["Si", 0.6223, 0.625, 0.1308], ["Ge", 0.8778, 0.875, 0.1308], ["Si", 0.0023, 0.0042, 0.0845], ["Ge", 0.248, 0.2493, 0.0851], ["Si", 0.0004, 0.506, 0.0877], ["Ge", 0.2457, 0.7545, 0.0857], ["Si", 0.5036, 0.999, 0.0874], ["Ge", 0.7462, 0.2498, 0.0867], ["Si", 0.5051, 0.5005, 0.0847], ["Ge", 0.7464, 0.7502, 0.0844], ["Si", 0.1186, 0.3828, 0.0449], ["Ge", 0.3865, 0.1239, 0.0424], ["Si", 0.1268, 0.8858, 0.039], ["Ge", 0.383, 0.6341, 0.0426], ["Si", 0.6273, 0.3726, 0.0401], ["Ge", 0.876, 0.131, 0.0413], ["Si", 0.6211, 0.8801, 0.0415], ["Ge", 0.8854, 0.6317, 0.0403], ["Si", 0.987, 0.2752, 0.0011], ["Ge", 0.2733, 0.9965, 0.9914], ["Si", 0.0259, 0.7442, 0.9962], ["Ge", 0.2327, 0.5246, 0.0018], ["Si", 0.5284, 0.2233, 0.9984], ["Ge", 0.7371, 0.0145, 0.9954], ["Si", 0.4854, 0.775, 0.9972], ["Ge", 0.7813, 0.4793, 0.9967], ["O", 0.2523, 0.0534, 0.9397], ["O", 0.8993, 0.3731, 0.9756], ["Sc", 0.9848, 0.9947, 0.6815], ["O", 0.2659, 0.5181, 0.8175], ["Sc", 0.8917, 0.8609, 0.5296], ["O", 0.0807, 0.5786, 0.6154], ["O", 0.4482, 0.2725, 0.9605], ["Sc", 0.1532, 0.1837, 0.6488], ["O", 0.2644, 0.4961, 0.5557], ["O", 0.932, 0.5199, 0.8031], ["O", 0.039, 0.5342, 0.8878], ["O", 0.3376, 0.6103, 0.6465], ["Sc", 0.6589, 0.9109, 0.5853], ["O", 0.259, 0.2699, 0.8906], ["O", 0.7185, 0.3765, 0.7467], ["Sc", 0.887, 0.1267, 0.5832], ["Sc", 0.1513, 0.1369, 0.7657], ["O", 0.0011, 0.2503, 0.5509], ["Sc", 0.339, 0.3006, 0.8314], ["O", 0.2789, 0.0264, 0.6472], ["Sc", 0.7183, 0.7071, 0.6617], ["Sc", 0.9925, 0.7395, 0.7291], ["Sc", 0.8633, 0.3544, 0.7871], ["O", 0.7644, 0.2747, 0.8318], ["O", 0.7454, 0.5049, 0.8643], ["Sc", 0.5376, 0.7625, 0.7524], ["Sc", 0.0908, 0.5878, 0.8236], ["O", 0.8125, 0.7988, 0.5814], ["Sc", 0.3987, 0.0284, 0.6996], ["Sc", 0.1183, 0.6771, 0.911], ["O", 0.5051, 0.996, 0.5638], ["Sc", 0.1423, 0.8862, 0.5702], ["Sc", 0.6642, 0.0066, 0.6776], ["O", 0.0909, 0.5835, 0.4632], ["O", 0.3584, 0.1309, 0.8323], ["O", 0.7729, 0.2471, 0.4862], ["O", 0.4464, 0.4215, 0.4691], ["O", 0.8662, 0.9841, 0.8151], ["O", 0.2667, 0.0066, 0.5456], ["Sc", 0.1423, 0.1452, 0.5333], ["Sc", 0.2697, 0.715, 0.7441], ["Sc", 0.7134, 0.4698, 0.606], ["O", 0.4889, 0.4149, 0.8041], ["Sc", 0.1331, 0.61, 0.5247], ["Sc", 0.3786, 0.1058, 0.5926], ["Sc", 0.3204, 0.4443, 0.7575], ["O", 0.9666, 0.2768, 0.8877], ["O", 0.2507, 0.2888, 0.7762], ["O", 0.3879, 0.7908, 0.7923], ["O", 0.5422, 0.7191, 0.9546], ["Sc", 0.2612, 0.8232, 0.6517], ["O", 0.1174, 0.7249, 0.7811], ["Sc", 0.176, 0.5406, 0.666], ["Sc", 0.3299, 0.9648, 0.8116], ["O", 0.4741, 0.2548, 0.5668], ["Sc", 0.6079, 0.2813, 0.7052], ["O", 0.263, 0.7457, 0.5002], ["O", 0.1943, 0.5294, 0.7289], ["O", 0.7792, 0.7466, 0.8795], ["O", 0.8906, 0.7718, 0.6766], ["O", 0.3821, 0.8394, 0.7017], ["O", 0.0161, 0.0036, 0.5487], ["O", 0.7635, 0.7622, 0.4904], ["O", 0.7858, 0.9519, 0.9483], ["Sc", 0.1244, 0.3997, 0.5844], ["Sc", 0.6183, 0.2095, 0.6041], ["O", 0.5253, 0.7319, 0.8711], ["O", 0.1549, 0.7315, 0.6934], ["O", 0.5759, 0.5934, 0.6254], ["O", 0.6274, 0.6453, 0.7958], ["O", 0.6294, 0.8552, 0.644], ["Sc", 0.6115, 0.3751, 0.8516], ["O", 0.1523, 0.9967, 0.8111], ["Sc", 0.3876, 0.1197, 0.8952], ["O", 0.8658, 0.7602, 0.7778], ["O", 0.9878, 0.032, 0.8878], ["O", 0.8222, 0.5826, 0.6319], ["Sc", 0.8944, 0.4354, 0.9013], ["O", 0.3134, 0.0431, 0.7524], ["Sc", 0.3884, 0.3885, 0.9193], ["O", 0.0354, 0.7532, 0.5474], ["O", 0.3805, 0.8676, 0.9762], ["O", 0.6507, 0.886, 0.7339], ["Sc", 0.6438, 0.6314, 0.5247], ["Sc", 0.0993, 0.1653, 0.9115], ["Sc", 0.3972, 0.3821, 0.5301], ["O", 0.5079, 0.5218, 0.5457], ["O", 0.9038, 0.4118, 0.4581], ["O", 0.1026, 0.1219, 0.7057], ["O", 0.5896, 0.0469, 0.4644], ["O", 0.3105, 0.7931, 0.587], ["O", 0.7732, 0.0082, 0.5403], ["Sc", 0.7961, 0.6554, 0.8242], ["Sc", 0.4153, 0.6231, 0.8405], ["O", 0.0678, 0.1976, 0.9701], ["Sc", 0.8122, 0.9334, 0.7579], ["O", 0.4995, 0.5046, 0.8862], ["O", 0.4002, 0.9512, 0.8761], ["O", 0.997, 0.1146, 0.6316], ["O", 0.0187, 0.4804, 0.54], ["Sc", 0.4119, 0.8064, 0.9091], ["O", 0.5621, 0.1143, 0.717], ["O", 0.7607, 0.5151, 0.5452], ["O", 0.5015, 0.1137, 0.6413], ["O", 0.4923, 0.2683, 0.8774], ["O", 0.4213, 0.6064, 0.7424], ["O", 0.7543, 0.5248, 0.9447], ["O", 0.8243, 0.0382, 0.7039], ["O", 0.4754, 0.4001, 0.7146], ["O", 0.0845, 0.8619, 0.6281], ["O", 0.1562, 0.3665, 0.6481], ["O", 0.0336, 0.7589, 0.8605], ["Sc", 0.4826, 0.5538, 0.6784], ["O", 0.9943, 0.7879, 0.9484], ["O", 0.6251, 0.6301, 0.7093], ["O", 0.2556, 0.2656, 0.4964], ["O", 0.7781, 0.2911, 0.5786], ["O", 0.403, 0.8921, 0.4617], ["O", 0.9824, 0.2196, 0.7921], ["O", 0.2844, 0.6971, 0.8854], ["O", 0.6246, 0.1259, 0.9794], ["Sc", 0.7523, 0.0693, 0.4852], ["Sc", 0.4014, 0.8773, 0.5357], ["Sc", 0.8736, 0.3757, 0.5297], ["O", 0.1095, 0.1136, 0.4602], ["O", 0.64, 0.3422, 0.6472], ["Sc", 0.9562, 0.7094, 0.6155], ["Sc", 0.425, 0.6334, 0.5865], ["Sc", 0.5928, 0.5028, 0.7596], ["O", 0.2207, 0.2197, 0.5856], ["Sc", 0.8897, 0.8792, 0.9051], ["O", 0.9068, 0.9681, 0.4675], ["O", 0.1278, 0.6426, 0.9814], ["O", 0.0001, 0.9131, 0.7407], ["O", 0.6155, 0.6059, 0.4575], ["Sc", 0.9011, 0.1466, 0.8433], ["O", 0.7324, 0.066, 0.6179], ["Sc", 0.0246, 0.8757, 0.8113], ["O", 0.2789, 0.4894, 0.9514], ["O", 0.54, 0.7597, 0.5524], ["Sc", 0.6462, 0.6348, 0.905]]}, "structure_after_r2scan": {"lattice_angstrom": [[11.106, 0.0, 0.0], [0.0, 11.106, 0.0], [0.0, 0.0, 31.836]], "sites_fractional": [["Si", 0.0003, 0.0177, 0.4372], ["Ge", 0.2173, 0.2281, 0.4427], ["Si", 0.9917, 0.4944, 0.4353], ["Ge", 0.2725, 0.7737, 0.4459], ["Si", 0.4848, 0.9767, 0.4366], ["Ge", 0.7829, 0.2947, 0.4346], ["Si", 0.5095, 0.5033, 0.435], ["Ge", 0.7202, 0.7234, 0.4385], ["Si", 0.1177, 0.3709, 0.3944], ["Ge", 0.3732, 0.1238, 0.398], ["Si", 0.1205, 0.876, 0.399], ["Ge", 0.3757, 0.6291, 0.3963], ["Si", 0.6249, 0.3809, 0.3914], ["Ge", 0.8802, 0.1344, 0.3911], ["Si", 0.6125, 0.8659, 0.3925], ["Ge", 0.8749, 0.6259, 0.3936], ["Si", 0.0049, 0.2523, 0.3472], ["Ge", 0.2448, 0.9997, 0.3515], ["Si", 0.0036, 0.7524, 0.3512], ["Ge", 0.2465, 0.5001, 0.3514], ["Si", 0.5009, 0.247, 0.3511], ["Ge", 0.7442, 0.9988, 0.3508], ["Si", 0.4976, 0.7444, 0.3481], ["Ge", 0.7489, 0.503, 0.3477], ["Si", 0.1223, 0.125, 0.3052], ["Ge", 0.3778, 0.375, 0.3052], ["Si", 0.1223, 0.625, 0.3052], ["Ge", 0.3778, 0.875, 0.3052], ["Si", 0.6223, 0.125, 0.3052], ["Ge", 0.8778, 0.375, 0.3052], ["Si", 0.6223, 0.625, 0.3052], ["Ge", 0.8778, 0.875, 0.3052], ["Si", 0.0027, 0.0, 0.2616], ["Ge", 0.2472, 0.25, 0.2616], ["Si", 0.0027, 0.5, 0.2616], ["Ge", 0.2472, 0.75, 0.2616], ["Si", 0.5027, 0.0, 0.2616], ["Ge", 0.7472, 0.25, 0.2616], ["Si", 0.5027, 0.5, 0.2616], ["Ge", 0.7472, 0.75, 0.2616], ["Si", 0.1223, 0.375, 0.218], ["Ge", 0.3778, 0.125, 0.218], ["Si", 0.1223, 0.875, 0.218], ["Ge", 0.3778, 0.625, 0.218], ["Si", 0.6223, 0.375, 0.218], ["Ge", 0.8778, 0.125, 0.218], ["Si", 0.6223, 0.875, 0.218], ["Ge", 0.8778, 0.625, 0.218], ["Si", 0.0027, 0.25, 0.1744], ["Ge", 0.2472, 0.0, 0.1744], ["Si", 0.0027, 0.75, 0.1744], ["Ge", 0.2472, 0.5, 0.1744], ["Si", 0.5027, 0.25, 0.1744], ["Ge", 0.7472, 0.0, 0.1744], ["Si", 0.5027, 0.75, 0.1744], ["Ge", 0.7472, 0.5, 0.1744], ["Si", 0.1223, 0.125, 0.1308], ["Ge", 0.3778, 0.375, 0.1308], ["Si", 0.1223, 0.625, 0.1308], ["Ge", 0.3778, 0.875, 0.1308], ["Si", 0.6223, 0.125, 0.1308], ["Ge", 0.8778, 0.375, 0.1308], ["Si", 0.6223, 0.625, 0.1308], ["Ge", 0.8778, 0.875, 0.1308], ["Si", 0.0029, 0.0013, 0.0843], ["Ge", 0.2484, 0.2474, 0.0859], ["Si", 0.0007, 0.5041, 0.0882], ["Ge", 0.2487, 0.7497, 0.0847], ["Si", 0.5032, 0.9963, 0.0874], ["Ge", 0.7519, 0.2452, 0.0884], ["Si", 0.5052, 0.5001, 0.0851], ["Ge", 0.7461, 0.7494, 0.0845], ["Si", 0.1177, 0.3786, 0.0457], ["Ge", 0.3831, 0.1193, 0.043], ["Si", 0.1257, 0.8787, 0.0385], ["Ge", 0.3813, 0.6245, 0.0392], ["Si", 0.6336, 0.3709, 0.0445], ["Ge", 0.8741, 0.1246, 0.0406], ["Si", 0.6173, 0.8748, 0.0403], ["Ge", 0.8835, 0.6271, 0.0408], ["Si", 0.9861, 0.2712, 0.0024], ["Ge", 0.2744, 0.9856, 0.9923], ["Si", 0.0233, 0.7346, 0.9969], ["Ge", 0.2263, 0.5129, 0.9991], ["Si", 0.5291, 0.2292, 0.0047], ["Ge", 0.7272, 0.0134, 0.9948], ["Si", 0.4829, 0.7682, 0.9948], ["Ge", 0.7801, 0.4734, 0.9983], ["O", 0.2519, 0.0457, 0.9415], ["O", 0.8976, 0.3684, 0.9769], ["Sc", 0.9764, 0.9667, 0.6818], ["O", 0.2403, 0.4666, 0.8228], ["Sc", 0.8815, 0.8543, 0.532], ["O", 0.0655, 0.5705, 0.6234], ["O", 0.4467, 0.3126, 0.9758], ["Sc", 0.1234, 0.1697, 0.6467], ["O", 0.252, 0.4984, 0.5571], ["O", 0.9017, 0.4784, 0.7963], ["O", 0.0085, 0.5338, 0.8759], ["O", 0.3165, 0.585, 0.6484], ["Sc", 0.6375, 0.9019, 0.587], ["O", 0.2545, 0.2388, 0.8895], ["O", 0.67, 0.3333, 0.7428], ["Sc", 0.8567, 0.1193, 0.5848], ["Sc", 0.1244, 0.1152, 0.7634], ["O", 0.9595, 0.2291, 0.5464], ["Sc", 0.3137, 0.2813, 0.8302], ["O", 0.248, 0.0236, 0.6391], ["Sc", 0.7023, 0.7003, 0.6741], ["Sc", 0.9921, 0.7152, 0.7336], ["Sc", 0.8259, 0.3168, 0.7807], ["O", 0.7437, 0.2464, 0.8309], ["O", 0.7295, 0.4747, 0.8669], ["Sc", 0.5408, 0.728, 0.7588], ["Sc", 0.0734, 0.5326, 0.8109], ["O", 0.8025, 0.7976, 0.584], ["Sc", 0.3644, 0.014, 0.6929], ["Sc", 0.1005, 0.6634, 0.9067], ["O", 0.4788, 0.9945, 0.5722], ["Sc", 0.1249, 0.8915, 0.5779], ["Sc", 0.6624, 0.9796, 0.6822], ["O", 0.0713, 0.574, 0.4665], ["O", 0.3923, 0.1259, 0.8297], ["O", 0.7531, 0.2426, 0.4867], ["O", 0.4367, 0.4145, 0.465], ["O", 0.8633, 0.9617, 0.8181], ["O", 0.2446, 0.0047, 0.546], ["Sc", 0.1131, 0.1397, 0.5312], ["Sc", 0.2715, 0.7283, 0.7494], ["Sc", 0.6977, 0.4673, 0.6069], ["O", 0.4694, 0.3869, 0.8104], ["Sc", 0.1182, 0.6093, 0.5256], ["Sc", 0.3461, 0.1135, 0.5914], ["Sc", 0.2832, 0.4262, 0.7587], ["O", 0.9584, 0.2676, 0.8865], ["O", 0.2238, 0.2636, 0.7774], ["O", 0.3984, 0.818, 0.7828], ["O", 0.5348, 0.7113, 0.9513], ["Sc", 0.2413, 0.7726, 0.6512], ["O", 0.1196, 0.7046, 0.7879], ["Sc", 0.1523, 0.5183, 0.6739], ["Sc", 0.3317, 0.9723, 0.8072], ["O", 0.4511, 0.2567, 0.5638], ["Sc", 0.5417, 0.2488, 0.6985], ["O", 0.2508, 0.736, 0.4993], ["O", 0.1326, 0.494, 0.7402], ["O", 0.7687, 0.7194, 0.8788], ["O", 0.8821, 0.7561, 0.6837], ["O", 0.3495, 0.8301, 0.6959], ["O", 0.9977, 0.995, 0.5521], ["O", 0.7527, 0.7583, 0.4919], ["O", 0.7713, 0.9489, 0.9475], ["Sc", 0.1176, 0.4044, 0.588], ["Sc", 0.5855, 0.2117, 0.604], ["O", 0.5077, 0.6965, 0.8657], ["O", 0.1486, 0.6977, 0.6998], ["O", 0.5506, 0.5789, 0.6173], ["O", 0.6343, 0.6033, 0.7925], ["O", 0.6222, 0.8368, 0.6457], ["Sc", 0.596, 0.3395, 0.8568], ["O", 0.15, 0.9928, 0.8131], ["Sc", 0.3841, 0.0962, 0.893], ["O", 0.8732, 0.7339, 0.7835], ["O", 0.9727, 0.0276, 0.8913], ["O", 0.797, 0.5805, 0.6383], ["Sc", 0.8826, 0.4227, 0.901], ["O", 0.2904, 0.0374, 0.7474], ["Sc", 0.3768, 0.3612, 0.9235], ["O", 0.0262, 0.7495, 0.5524], ["O", 0.3779, 0.8597, 0.9744], ["O", 0.6642, 0.8313, 0.7315], ["Sc", 0.6276, 0.6313, 0.5247], ["Sc", 0.0898, 0.1519, 0.9125], ["Sc", 0.3799, 0.3806, 0.5249], ["O", 0.4834, 0.5273, 0.5377], ["O", 0.8903, 0.405, 0.4588], ["O", 0.0839, 0.1015, 0.703], ["O", 0.576, 0.0352, 0.4698], ["O", 0.2887, 0.7799, 0.5861], ["O", 0.7537, 0.0034, 0.5434], ["Sc", 0.7912, 0.6173, 0.8245], ["Sc", 0.393, 0.5722, 0.8445], ["O", 0.0664, 0.1966, 0.9704], ["Sc", 0.8167, 0.9034, 0.7608], ["O", 0.4815, 0.4741, 0.8891], ["O", 0.3799, 0.9286, 0.872], ["O", 0.9671, 0.0922, 0.6324], ["O", 0.0048, 0.4718, 0.545], ["Sc", 0.401, 0.783, 0.9042], ["O", 0.5375, 0.0721, 0.7125], ["O", 0.7425, 0.5125, 0.5472], ["O", 0.4465, 0.1624, 0.6462], ["O", 0.5006, 0.2361, 0.8942], ["O", 0.3869, 0.5902, 0.7642], ["O", 0.7478, 0.5168, 0.9464], ["O", 0.8189, 0.0111, 0.7086], ["O", 0.4281, 0.3842, 0.7164], ["O", 0.0657, 0.8414, 0.6353], ["O", 0.1354, 0.3518, 0.6513], ["O", 0.0241, 0.7845, 0.8708], ["Sc", 0.4748, 0.5071, 0.6671], ["O", 0.9762, 0.773, 0.9506], ["O", 0.5758, 0.6001, 0.7086], ["O", 0.2381, 0.2654, 0.4963], ["O", 0.7506, 0.289, 0.583], ["O", 0.3893, 0.8895, 0.463], ["O", 0.9559, 0.1947, 0.7892], ["O", 0.2719, 0.6693, 0.8847], ["O", 0.617, 0.1313, 0.9815], ["Sc", 0.7409, 0.0633, 0.4871], ["Sc", 0.3816, 0.8775, 0.5375], ["Sc", 0.8546, 0.3705, 0.5306], ["O", 0.0984, 0.11, 0.4606], ["O", 0.5913, 0.3557, 0.6482], ["Sc", 0.9347, 0.6998, 0.6192], ["Sc", 0.4006, 0.6229, 0.5816], ["Sc", 0.5584, 0.4648, 0.7597], ["O", 0.1856, 0.2222, 0.5834], ["Sc", 0.8803, 0.8659, 0.9049], ["O", 0.899, 0.9676, 0.4702], ["O", 0.1251, 0.6358, 0.9803], ["O", 0.0024, 0.8921, 0.7441], ["O", 0.6073, 0.6015, 0.4575], ["Sc", 0.8883, 0.132, 0.8447], ["O", 0.6914, 0.0644, 0.6227], ["Sc", 0.0273, 0.8619, 0.8155], ["O", 0.2493, 0.4653, 0.9479], ["O", 0.5244, 0.7627, 0.5524], ["Sc", 0.6375, 0.615, 0.9043]]}, "definitions": "The barrier for holes is the channel's valence edge less the insulator's, and that for electrons is the insulator's conduction edge less the channel's. By our own rule, the glass's valence edge passes over one filled level for every 20 anions, which in oxides usually puts it 0.2 to 0.7 eV under the highest, and with nitrogen can put it further. Its conduction edge passes over up to as many empty levels that are spread over fewer than ten atoms.", "run_times": ["r²SCAN and HSE06 on the channel's crystal in our DFT code (8 atoms): 40 s on 16 vCPUs (AMD EPYC).", "melt, quench and vibrations of the glass with PET-MAD, 6 runs (105 atoms): 959 to 2,937 s each on 4 vCPUs (AMD EPYC, Intel Xeon).", "r²SCAN relaxation of the glass in our DFT code, 6 runs (105 atoms): 75 to 466 s each on 16 vCPUs (AMD EPYC, Intel Xeon).", "levels of the glass in our DFT code, once with HSE06 and twice with dielectric-dependent PBE0, 6 runs (105 atoms): 253 to 497 s each on 16 vCPUs (AMD EPYC).", "melt and quench of the insulator on the channel with PET-MAD, 10 runs (229 atoms): 610 to 1,362 s each on 16 vCPUs (AMD EPYC, Intel Xeon).", "r²SCAN relaxation of the stack in our DFT code, 10 runs (229 atoms): 195 to 388 s each on 16 vCPUs (AMD EPYC, Intel Xeon)."]}